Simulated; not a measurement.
{"formula": "MnCo", "space_group": "Pm-3m", "property": "plasma frequency and Fermi velocity", "method": {"name": "r²SCAN", "program": "The DFT code and BoltzTraP2 26.3.1", "known_error": "In our tests on 28 metals, its plasma frequencies missed the measured ones by 13% in the median and were mostly too high, most of all in the magnets Fe and FeSn, at 1.7 and 2.6 times the measured."}, "notes": ["BoltzTraP2 interpolated the bands from 285 irreducible k-points. The sums over the Fermi surface are at 300 K, without spin–orbit coupling. The plasma frequency is Drude's, unscreened. All electrons are taken to have one mean free path λ, which isn't calculated. Correlations that make electrons heavier are left out.", "These are the figures of the magnetic order that is given, and can change much with that order.", "The remaining notes are on the crystal's structure and ground state.", "r²SCAN puts the magnetic metals Cr, Fe and Co too low in energy beside many of their compounds, so one that has been made can seem unstable, most of all where that element is among its competing phases.", "r²SCAN can give a metal moments that are too large, or that the real one lacks, and can choose the wrong order.", "r²SCAN's large moments on Mn made several metals' volumes over 5% too large in our tests."], "structure": {"cell": {"a": 2.841}, "sites": [["Mn", "1a", 0, 0, 0], ["Co", "1b", 0.5, 0.5, 0.5]], "relaxed_in": "r²SCAN", "starting_structure": "a calculated one from the Materials Project"}, "values": {"plasma_frequency_eV": 5.4, "rms_fermi_velocity_1e5_m_per_s": 4.15, "resistivity_times_mean_free_path_1e-16_ohm_m2": 7.59, "spin_polarisation_of_current_percent": 84}, "ground_state": {"method": "r²SCAN", "program": "dft", "energy_above_hull_meV_per_atom": 71, "magnetic_order": "ferromagnetic"}, "notes_on_the_results": {"notes": ["The mean plasma frequency is 5.18 eV for the majority spin and 1.51 eV for the minority spin, which add in squares. In these sums the two spins have 0.69 and 0.06 states per eV and atom, with root-mean-square velocities of 4.15 and 4.21 × 10⁵ m/s. With one relaxation time, the current's spin polarisation is 84%, in favour of the majority spin."]}, "run_times": {"this_property": ["r²SCAN single point with band energies, 3 runs (2 atoms, 9,826 k-points, spin-polarised): from 11 s (bands at 140 k-points) to 13 s (bands at 285 k-points) on 4 vCPUs (AMD EPYC), summing to 35 s.", "BoltzTraP2, band interpolation and Boltzmann transport, 2 runs (2 atoms, 5 bands): 13 s (140 irreducible k-points) and 13 s (285 irreducible k-points) on 4 vCPUs (Intel Xeon).", "Together these used 4.1 vCPU-minutes."]}}